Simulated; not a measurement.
{"formula": "Mg2Co5GaSi2", "space_group": "P4/mbm", "property": "altermagnetism and spin splitting", "method": {"name": "r²SCAN", "program": "The DFT code and BoltzTraP2 26.3.1", "known_error": "Its classing of a given order agreed with a second analysis for all 137 antiferromagnets in our tests, and r²SCAN overstated the largest splitting by 40% in the one metal that we set against photoemission (Yang et al., arXiv:2405.12575)."}, "notes": ["The remaining notes are on the crystal's structure and ground state.", "r²SCAN puts the magnetic metals Cr, Fe and Co too low in energy beside many of their compounds, so one that has been made can seem unstable, most of all where that element is among its competing phases.", "r²SCAN can give a metal moments that are too large, or that the real one lacks, and can choose the wrong order."], "caution": "The crystal's structure or ground state is in some doubt; see the notes after the results.", "structure": {"cell": {"a": 9.159, "c": 3.004}, "sites": [["Mg", "4g", 0.1712, 0.6712, 0], ["Co", "2c", 0, 0.5, 0.5], ["Co", "8j", 0.0698, 0.2023, 0.5], ["Ga", "2a", 0, 0, 0], ["Si", "4g", 0.3722, 0.8722, 0]], "relaxed_in": "r²SCAN", "starting_structure": "a calculated one from the Alexandria database"}, "values": {"is_altermagnet": true, "largest_spin_moment_within_a_sphere_μB": 0.82, "wave_type": "d", "mean_splitting_in_the_top_1_eV_of_filled_states_eV": 0.017, "mean_splitting_in_the_bottom_1_eV_of_empty_states_eV": 0.043, "largest_splitting_in_those_filled_states_eV": 0.178, "largest_spin_polarisation_of_a_current_percent": 5, "is_clearly_below_other_sorts_of_order": false, "best_other_order_less_best_altermagnet_meV_per_magnetic_atom": 1.6}, "ground_state": {"method": "r²SCAN", "program": "dft", "energy_above_hull_meV_per_atom": 102, "magnetic_order": "antiferromagnetic", "kind_of_order_is_decided_in_this_method": false}, "notes_on_the_results": {"notes": ["In the calculated order, spins are opposed in all of the Co2–Co2 pairs at 2.77 Å and in none of the Co1–Co2 pairs at 2.80 Å. An element's sites are numbered as they come in the structure. The real crystal's pattern can be another.", "It is an altermagnet, of d-wave type. No translation or inversion takes one spin's atoms to the other's, but a fourfold rotation does. So the two spins' bands are split, with a sign that changes across two surfaces through Γ. Of the orders that were searched, the best that isn't an altermagnet lies within 4 meV per Co of it, which is too close to rank. An order that alternates from cell to cell is no altermagnet. For each of the 5 distinct ways to double the cell, the one that is most like this order was also run, with no atom moved from this order's own relaxed structure. The lowest of those, which alternates across the (100) planes, lies 7.3 meV per Co higher. The energy that is given for the best other order counts the lowest of the doubled cells too.", "The splittings leave out spin–orbit coupling, and are between each band and the same band of the other spin at its k-point. A mean splitting is over a mesh of 251 k-points that is skewed to keep off the planes where symmetry allows no splitting. The largest splitting found in the top 1 eV of the filled states is 0.18 eV, between −0.53 and −0.35 eV from the Fermi level, at a point near k = (0.2, 0.2, 0.33). Bands are paired in order of energy, which understates a splitting where they cross. By BoltzTraP2, at 300 K and with one relaxation time for both spins, a current is polarised by up to 5%, one way along [1 1 0] and the other way along [1 −1 0]. Here k is in the reciprocal axes of the conventional cell.", "The remaining notes are on the crystal's structure and ground state.", "The magnetic order is undecided, since the lowest states are too close to rank with confidence."]}, "run_times": {"this_property": ["r²SCAN single point with band energies (20 atoms, 352 k-points, bands at 125 k-points, spin-polarised): 99 s on 16 vCPUs (Intel Xeon).", "BoltzTraP2, band interpolation and Boltzmann transport for one spin (20 atoms, 10 bands, 144 irreducible k-points): 2 s on 16 vCPUs (Intel Xeon).", "r²SCAN single point, 6 runs (spin-polarised): from 17 s to 3.8 min (both of those: 40 atoms, 96 k-points) on 16 vCPUs, summing to 12 min.", "Together these used 3.7 vCPU-hours."]}}